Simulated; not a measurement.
{"formula": "Ce4Mg7Ge6", "space_group": "C2/m", "property": "electric field gradients and quadrupole couplings", "method": {"name": "r²SCAN", "program": "dft", "known_error": "In our tests on 74 crystals, none a known magnet or with a U, 83 quadrupole couplings lay typically 10% from the measured ones, but small ones can be far off, and in four salts with nearly degenerate d orbitals Fe's Mössbauer splittings were mostly 1.6 to 3 times too large."}, "notes": ["The gradients are for atoms at rest. Vzz is the tensor's principal value of largest size. A coupling is the size of eQVzz/h, for the isotope's tabulated quadrupole moment Q (Stone, IAEA, INDC(NDS)-0833, 2021). A site's number counts its element's sites in the structure's order.", "Spin–orbit coupling is left out, which can move the gradients at and beside Ce. In our tests it moved some heavy elements' by next to nothing, and Bi's in Bi₂Se₃ by over half.", "The gradients are those of the magnetic state, whose order, uneven filling of the orbitals or slight distortion can give a site a gradient or an asymmetry that the structure's symmetry forbids. Where it makes a site's atoms differ, the largest is given. An NQR line leaves out the hyperfine field of that order, which would split it.", "The remaining notes are on the crystal's structure and ground state.", "r²SCAN leaves the 4f electron of trivalent Ce at the Fermi level, which can make an insulator a metal. A partly filled 4f shell has several states in r²SCAN, and a calculation can end in one that is up to 0.1 eV per atom above the lowest.", "r²SCAN can give a metal moments that are too large, or that the real one lacks, and can choose the wrong order."], "caution": "Some of these results are doubtful; see the notes after them.", "values": {"sites": {"Ce1": {"Vzz_1e21_V_per_m2": null}, "Ce2": {"Vzz_1e21_V_per_m2": null}, "Mg1": {"Vzz_1e21_V_per_m2": 1.47, "asymmetry": 0.3, "Vzz_axis": "at 83° to its shortest bond (to Ge)", "isotope": "25Mg", "quadrupole_coupling_size_MHz": 7.05, "highest_NQR_line_MHz": 2.08}, "Mg2": {"Vzz_1e21_V_per_m2": 1.5, "asymmetry": 0.76, "Vzz_axis": "at 89° to its shortest bond (to Ge)", "isotope": "25Mg", "quadrupole_coupling_size_MHz": 7.23, "highest_NQR_line_MHz": 1.99}, "Mg3": {"Vzz_1e21_V_per_m2": -0.36, "asymmetry": 0.25, "Vzz_axis": "along a (towards a neighbouring Ge)", "isotope": "25Mg", "quadrupole_coupling_size_MHz": 1.71, "highest_NQR_line_MHz": 0.508}, "Mg4": {"Vzz_1e21_V_per_m2": -1.19, "asymmetry": 0.88, "Vzz_axis": "towards a neighbouring Ge", "isotope": "25Mg", "quadrupole_coupling_size_MHz": 5.73, "highest_NQR_line_MHz": 1.55}, "Ge1": {"Vzz_1e21_V_per_m2": -5.42, "asymmetry": 0.98, "isotope": "73Ge", "quadrupole_coupling_size_MHz": 25.7, "highest_NQR_line_MHz": 3.92}, "Ge2": {"Vzz_1e21_V_per_m2": -4.75, "asymmetry": 0.9, "isotope": "73Ge", "quadrupole_coupling_size_MHz": 22.5, "highest_NQR_line_MHz": 3.49}, "Ge3": {"Vzz_1e21_V_per_m2": 4.98, "asymmetry": 0.09, "isotope": "73Ge", "quadrupole_coupling_size_MHz": 23.6, "highest_NQR_line_MHz": 3.93}}}, "structure": {"cell": {"a": 16.743, "b": 4.432, "c": 12.599, "beta": 122.11}, "sites": [["Ce", "4i", 0.1301, 0, 0.3394], ["Ce", "4i", 0.2334, 0, 0.1105], ["Mg", "2a", 0, 0, 0], ["Mg", "4i", 0.1885, 0, 0.6547], ["Mg", "4i", 0.4395, 0, 0.105], ["Mg", "4i", 0.4608, 0, 0.3621], ["Ge", "4i", 0.1067, 0, 0.8089], ["Ge", "4i", 0.3515, 0, 0.4739], ["Ge", "4i", 0.3797, 0, 0.8496]], "relaxed_in": "r²SCAN", "starting_structure": "a calculated one from the Materials Project"}, "ground_state": {"method": "r²SCAN", "program": "dft", "energy_above_hull_meV_per_atom": 0, "magnetic_order": "ferromagnetic", "kind_of_order_is_decided_in_this_method": false}, "notes_on_the_results": {"notes": ["In 10²¹ V/m², Vzz comes out as +2.35 (asymmetry 0.92) at Ce1 and +5.12 (asymmetry 0.56) at Ce2. That isn't given as a value, since the f shell may be partly filled, and this calculation can't be relied on for which of its orbitals are filled.", "At Mg1, a coarser mesh of k-points changes the gradient by 5%.", "At Mg3, a coarser mesh of k-points changes the gradient by 14%.", "At Ge1, Ge2 and Ge3, a coarser mesh of k-points may change the gradient by up to a quarter, or by 0.04 × 10²¹ V/m² where it is small.", "Where the asymmetry is near 1, Vzz's sign and axis say little.", "The remaining notes are on the crystal's structure and ground state.", "The magnetic order is undecided, since the lowest states are too close to rank with confidence."]}, "run_times": {"this_property": ["r²SCAN single point with electric field gradients, 2 runs (17 atoms, spin-polarised): 9.3 min (480 k-points) and 31 min (240 k-points) on 16 vCPUs (AMD EPYC)."]}}